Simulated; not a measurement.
{"formula": "Nb4FeSi", "space_group": "P4/mcc", "property": "phonon-limited electrical resistivity", "method": {"name": "An attempt at harmonic phonons and their coupling to each spin's electrons by linear response in PBEsol, without spin–orbit coupling", "program": "dft", "known_error": "It leaves out magnons and disorder of the spins, and in our tests it gave 0.24 to 0.79 times the measured resistivities of seven magnets that are ordered at 300 K, and Fe's current a polarisation of 21%, against 77% measured in a film (arXiv:2412.20531)."}, "notes": ["It's in PBEsol since we don't run r²SCAN's linear response on magnets.", "The remaining notes are on the crystal's structure and ground state.", "A real form can lie above another if it is made at high pressure or temperature. DFT can also misrank two forms, as r²SCAN puts rutile above anatase, and hcp Co above bcc.", "r²SCAN puts the magnetic metals Cr, Fe and Co too low in energy beside many of their compounds, so one that has been made can seem unstable, most of all where that element is among its competing phases.", "r²SCAN can give a metal moments that are too large, or that the real one lacks, and can choose the wrong order."], "structure": {"cell": {"a": 6.244, "c": 4.981}, "sites": [["Nb", "8m", 0.1557, 0.3354, 0], ["Fe", "2a", 0, 0, 0.25], ["Si", "2c", 0.5, 0.5, 0.25]], "relaxed_in": "r²SCAN", "starting_structure": "a calculated one from the Materials Project"}, "values": {"resistivity_300K_microohm_cm": null}, "ground_state": {"method": "r²SCAN", "program": "dft", "energy_above_hull_meV_per_atom": 79, "magnetic_order": "antiferromagnetic"}, "notes_on_the_results": {"notes": ["No value is given. PBEsol loses its moments, so the response would be of another state than the ground state's. Either state may be the real one.", "The remaining notes are on the crystal's structure and ground state.", "Another structure of this formula, one from Alexandria in space group I422, lies 61 meV per atom below the crystal."]}, "run_times": {"this_property": ["PBEsol single point, 2 runs (24 atoms): 11 s (24 k-points, spin-polarised) and 15 s (250 k-points) on 4 vCPUs (AMD EPYC).", "PBEsol single point (24 atoms, 250 k-points, spin-polarised): 19 s on 16 vCPUs (AMD EPYC).", "PBEsol relaxation (24 atoms, 90 k-points, spin-polarised, 7 steps): 19 s on 16 vCPUs (AMD EPYC).", "Together these used 12 vCPU-minutes."]}}